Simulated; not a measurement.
{"formula": "BaVF5", "space_group": "C2/c", "property": "a calculation that gave no result", "of": {"calculation": "magnetocrystalline anisotropy", "settings": {"functional": "r2SCAN", "self-consistent": false}}, "method": {"name": "magnetocrystalline anisotropy, for the crystal as relaxed in r²SCAN+U (U = 1 eV on V)", "program": "dft"}, "notes": ["The remaining notes are on the crystal's structure and ground state.", "In our tests on five chlorides and bromides, the gap in r²SCAN with a U was up to 1.5 eV too narrow. We have tested no fluoride, whose gap may be several eV too narrow.", "r²SCAN+U can choose the wrong magnetic order, or give one to a crystal that really has none."], "caution": "The crystal's structure or ground state is in some doubt; see the notes after the results.", "structure": {"cell": {"a": 9.72, "b": 7.038, "c": 8.095, "beta": 114.36}, "sites": [["Ba", "4e", 0, 0.449, 0.25], ["V", "4a", 0, 0, 0], ["F", "4e", 0, 0.06, 0.25], ["F", "8f", 0.0132, 0.2714, 0.9709], ["F", "8f", 0.2124, 0.0193, 0.6071]], "relaxed_in": "r²SCAN+U (U = 1 eV on V)", "starting_structure": "a calculated one from the Alexandria database"}, "ground_state": {"method": "r²SCAN+U", "program": "dft", "energy_above_hull_meV_per_atom": 62, "magnetic_order": "antiferromagnetic"}, "notes_on_the_results": {"notes": ["The anisotropy is not settled, since spin–orbit coupling cants the spins or mixes the levels too strongly for second variation to hold. Second variation gives K = 1.58 MJ/m³, which isn't given as a value. Spin–orbit coupling is added to the collinear state by second variation. In r²SCAN the spin moments within atomic spheres are V ±1.50 μB. This calculation leaves out the U, so its moments and gap differ from the ground state's. Without spin–orbit coupling, and on a rough k-mesh, the gap is about 1.2 eV. The finest k-mesh has 360 points, with 142 empty bands and a smearing of 0.05 eV.", "The remaining notes are on the crystal's structure and ground state.", "The crystal lies 62 meV per atom above another structure of this formula, one built by analogy with a form of BaMnF₅, in space group P2_12_12_1."]}, "run_times": {"this_calculation": ["r²SCAN single point with force-theorem magnetic anisotropy, 2 runs (14 atoms, 45 k-points, spin-polarised): 28 s and 2.0 min (360-point k-mesh for the non-self-consistent bands) on 16 vCPUs (AMD EPYC).", "pymatgen, Ewald sums of magnetic dipoles: 1 s on 4 vCPUs (AMD EPYC).", "Together these used 40 vCPU-minutes."]}}